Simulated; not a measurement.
{"formula": "Sr3CoN3", "space_group": "P6_3/m", "property": "lattice thermal conductivity", "of": {"temperature_K": 600}, "method": {"name": "the phonons' Boltzmann equation with three-phonon, four-phonon and isotope scattering but none by spins, and wave-like tunnelling between branches, on forces from r²SCAN", "program": "The DFT code, phono3py 4.13 and FourPhonon 1.3, with our own scripts for the force constants", "known_error": "In our test of r²SCAN near 300 K on 7 crystals with such strongly damped phonons, it was typically a factor of 1.4 from the measured value, and mostly too low. None of those was a metal or a magnet, or held hydrogen."}, "notes": ["The crystal is taken as perfectly ordered, and any mixing of its elements on one kind of site, as in a solid solution, would usually lower the conductivity, and greatly if their masses differ widely.", "The conductivity is a mean over directions, for the perfect lattice as it is at 0 K, whether or not that survives to this temperature.", "The force constants were fitted to the forces in 46 randomly displaced supercells, without the long-range forces of Born charges, for which the crystal's gap in r²SCAN is too narrow.", "The strongest bonds set the cubic forces' share, which says little of a loosely held atom.", "The carriers' medians are weighted by the heat that each mode carries, and that of the free path needn't be the product of the other two. These medians follow whichever modes still carry the heat, so more scattering can raise them.", "Branches are counted from the lowest at each wavevector.", "The phonons' mesh has 539 wavevectors, and a listed mode's share of the heat is that of all its equivalent wavevectors together. The modes nearest Γ also stand for the longer waves that the mesh misses, so their shares, and those of the lowest frequencies, depend on the mesh.", "Tunnelling between branches is in the conductivity, and is left out of the shares of the heat and of the medians.", "The heat capacity and the diffusivity too are the vibrations' alone.", "Wavevectors q are in the reciprocal axes of the conventional cell.", "The remaining notes are on the crystal's structure and ground state.", "r²SCAN can choose the wrong magnetic order, or give one to a crystal that really has none."], "caution": "Some of these results are doubtful; see the notes after them.", "structure": {"cell": {"a": 7.611, "c": 5.277}, "sites": [["Sr", "6h", 0.3649, 0.0777, 0.25], ["Co", "2c", "1/3", "2/3", 0.25], ["N", "6h", 0.1097, 0.6941, 0.25]], "relaxed_in": "r²SCAN", "starting_structure": "a calculated one from the Materials Project"}, "values": {"conductivity_W_per_m_K": 2.7, "conductivity_by_axis_W_per_m_K": {"a": 2.3, "b": 2.3, "c": 3.6}, "isotopically_pure_conductivity_W_per_m_K": 2.7, "conductivity_in_100_nm_grains_W_per_m_K": 1.9, "conductivity_by_axis_within_one_100_nm_grain_W_per_m_K": {"a": 1.6, "b": 1.6, "c": 2.6}, "frequency_below_which_heat_is_carried_in_100_nm_grains_cm-1": {"50%": 63, "90%": 141}, "percent_of_heat_by_the_lowest_three_branches_in_100_nm_grains": 67, "lattice_thermal_diffusivity_mm2_per_s": 1.3, "isochoric_heat_capacity_MJ_per_m3_K": 2.1, "heat_carriers": {"median_free_path_nm": 21, "median_speed_km_per_s": 2.7, "median_lifetime_ps": 7.6, "percent_of_heat_capacity_that_carries_half_the_heat": 0.73}, "frequency_below_which_heat_is_carried_cm-1": {"50%": 47, "90%": 130}, "percent_of_heat_by_frequency_cm-1": {"0 to 20": 21, "20 to 40": 21, "40 to 60": 18, "60 to 80": 15, "80 to 100": 8, "100 to 120": 5, "120 to 140": 5, "140 to 160": 3, "over 160": 4}, "percent_of_heat_by_branch": {"1": 37, "2": 22, "3": 18, "4": 3, "5": 4, "6": 1, "7 to 42": 15}, "modes_that_carry_the_most_heat": [{"branch": 1, "at": "q = (1/7, 0, 0)", "equivalent_wavevectors": 6, "frequency_cm-1": 20, "speed_km_per_s": 2.7, "lifetime_ps": 120, "percent_of_heat": 11.9}, {"branch": 3, "at": "q = (1/7, 0, 1/11)", "equivalent_wavevectors": 12, "frequency_cm-1": 45, "speed_km_per_s": 4.8, "lifetime_ps": 11, "percent_of_heat": 5.5}, {"branch": 2, "at": "q = (0, 0, 1/11)", "equivalent_wavevectors": 2, "frequency_cm-1": 16, "speed_km_per_s": 2.7, "lifetime_ps": 160, "percent_of_heat": 4.3}, {"branch": 1, "at": "q = (0, 0, 1/11)", "equivalent_wavevectors": 2, "frequency_cm-1": 16, "speed_km_per_s": 2.7, "lifetime_ps": 160, "percent_of_heat": 4.3}, {"branch": 1, "at": "q = (1/7, 0, 1/11)", "equivalent_wavevectors": 12, "frequency_cm-1": 25, "speed_km_per_s": 2.7, "lifetime_ps": 20, "percent_of_heat": 3.2}, {"branch": 1, "at": "q = (1/7, 1/7, 0)", "equivalent_wavevectors": 6, "frequency_cm-1": 34, "speed_km_per_s": 2.7, "lifetime_ps": 34, "percent_of_heat": 2.4}, {"branch": 2, "at": "q = (1/7, 0, 0)", "equivalent_wavevectors": 6, "frequency_cm-1": 20, "speed_km_per_s": 2.7, "lifetime_ps": 21, "percent_of_heat": 2.1}, {"branch": 3, "at": "q = (1/7, 0, 0)", "equivalent_wavevectors": 6, "frequency_cm-1": 34, "speed_km_per_s": 4.4, "lifetime_ps": 7.6, "percent_of_heat": 2.0}], "heat_capacity_weighted_anharmonic_linewidth_percent_of_frequency": 4.4, "cubic_forces_at_classical_thermal_displacements_percent_of_harmonic": 27, "four_phonon_percent_of_heat_carrying_phonons_scattering": 9, "tunnelling_percent_of_conductivity": 8}, "ground_state": {"method": "r²SCAN", "program": "dft", "energy_above_hull_meV_per_atom": 0, "magnetic_order": "antiferromagnetic", "kind_of_order_is_decided_in_this_method": false}, "notes_on_the_results": {"notes": ["The forces are those of the antiferromagnetic state that was calculated, at 0 K. Its spins then have less symmetry than the crystal, so the fit averages the force constants over their domains, and misses the harmonic forces by 2.1%. Heat that the spins carry is left out, and so is their scattering of phonons. That scattering would lower the lattice's part, above all where the spins are disordered. In our test at 300 K, MnF₂, MnO and MnTe, and NiO and Fe₂O₃ with a U, came out at 0.7 to 1.4 times their measured conductivities, but Cr₂O₃ at 3.4 times.", "The conductivity would be 10% higher without four-phonon scattering, and 1% lower in the relaxation-time approximation.", "Our own correction for the longest sound waves, which phono3py's mesh samples poorly, gives 14% of the conductivity.", "The grains' walls are taken to scatter every phonon. The conductivity in grains includes 0.23 W/(m K) of tunnelling, which was calculated again with the walls' scattering added to the modes' widths. The values by axis within one grain include tunnelling.", "Tunnelling isn't calculated again for the mean values without four-phonon scattering and with one isotope of each element, but is held at 0.22 W/(m K).", "By the fitted force constants, the lowest optical mode at Γ is 100 cm⁻¹, moving the atoms mostly perpendicular to c, with 98% of its kinetic energy on Sr; and the lowest mode of the waves that double the cell, at M, is 53 cm⁻¹, moving the atoms mostly perpendicular to c, with 78% of its kinetic energy on Sr and 13% on Co. A mode can be low because its atoms are heavy, so these shares needn't show which atom is held most loosely.", "At 600 K its phonons are strongly damped. Heat then also shifts their frequencies, which is left out, and can change the value by a third or more.", "A separate calculation of its harmonic spectrum, by frozen waves, found no imaginary mode at its own wavevectors.", "The remaining notes are on the crystal's structure and ground state.", "The magnetic order is undecided, since the states that were compared may fill their orbitals differently.", "Calculated moments can open a gap as narrow as this crystal's in one that is really a metal, as r²SCAN's do in TaSe₂, though a real gap may also be wider."]}, "run_times": {"this_property": ["Drawing of randomly displaced supercells: 2 s on 4 vCPUs (AMD EPYC).", "r²SCAN single point, 50 runs (spin-polarised): from 75 s (84 atoms, 12 k-points) to 9.7 min (140 atoms, 30 k-points) on 16 vCPUs (AMD EPYC), summing to 2.9 h.", "phono3py and FourPhonon, phonon Boltzmann transport with three-phonon scattering and randomly sampled four-phonon processes, after a fit of force constants to given forces (14 atoms, 539 three-phonon q-points): 3.2 min on 16 vCPUs (AMD EPYC).", "Together these used 48 vCPU-hours."]}}